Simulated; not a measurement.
{"formula": "La2AuGaSe5", "space_group": "Cmc2_1", "property": "spin–orbit splittings at the band edges", "method": {"name": "r²SCAN with spin–orbit coupling", "program": "dft", "known_error": "In our tests on 11 semiconductors with no atom heavier than tellurium, r²SCAN's split-off energies were typically 5% under the measured ones (in Carrier and Wei, arXiv:cond-mat/0403409), while its gaps are usually too narrow, and its spin splittings have had only one test against measurement (Sakano et al., arXiv:1205.3005)."}, "notes": ["The bands, and so the gap, were made self-consistent with spin–orbit coupling, with no atom moved.", "Coordinates of k are in the reciprocal axes of the conventional cell."], "caution": "The crystal's structure or ground state is in some doubt; see the notes after the results.", "values": {"r²SCAN_gap_without_the_coupling_eV": 0.69, "r²SCAN_gap_with_the_coupling_eV": 0.65, "valence_top_at": "near k = (0.01, 0.01, 0)", "conduction_bottom_at": "Γ", "valence_spin_splitting_meV": 7, "valence_spin_splitting_coefficient_α_eV_Å": 0.35, "conduction_spin_splitting_meV": 0, "conduction_spin_splitting_coefficient_α_eV_Å": 0.08}, "structure": {"cell": {"a": 4.177, "b": 18.434, "c": 11.741}, "sites": [["La", "4a", 0, 0.1144, 0], ["La", "4a", 0, 0.1169, 0.3846], ["Au", "4a", 0, 0.2523, 0.5912], ["Ga", "4a", 0, 0.4105, 0.216], ["Se", "4a", 0, 0.0392, 0.6308], ["Se", "4a", 0, 0.3093, 0.3458], ["Se", "4a", 0, 0.3167, 0.0368], ["Se", "4a", 0, 0.3703, 0.692], ["Se", "4a", 0, 0.4928, 0.3981]], "relaxed_in": "r²SCAN+rVV10", "starting_structure": "a calculated one from the Alexandria database"}, "ground_state": {"method": "r²SCAN+rVV10", "program": "dft", "energy_above_hull_meV_per_atom": 92, "magnetic_order": "none"}, "notes_on_the_results": {"notes": ["Without the coupling, neither edge is a threefold level that lies clear of the other bands, so no split-off energy is given.", "Spins at the valence edge: the band's two branches lie 7.2 meV apart. The edge lies 0.011 Å⁻¹ from Γ, where time reversal makes them meet, and 1.7 meV higher than the band there. Near Γ they part by 2αk, with a linear coefficient α of 0.35 eV Å along [1 0 0] and next to nothing across it. The spins keep mostly to one axis, along [0 1 0]. Their component along it makes up 100% of their squared length, with each direction of k weighted by its splitting squared. Rashba's pattern makes up 53% of the spins' squared length, with the same weights.", "Spins at the conduction edge: the band's two branches lie within 1 meV of each other. Near Γ they part by 2αk, with a linear coefficient α of 0.08 eV Å along [1 0 0], 0.06 along [0 1 0], and next to nothing at right angles to both. The spins turn the opposite way to k as k goes round the point, in Dresselhaus's pattern. Their component along any one axis makes up at most 61% of their squared length, with each direction of k weighted by its splitting squared. Rashba's pattern makes up 1% of the spins' squared length, with the same weights.", "The remaining notes are on the crystal's structure and ground state.", "At its size, the gap in r²SCAN+rVV10 is typically 20 to 40% too narrow, by our tests, and can be under half the real one."]}, "run_times": {"this_property": ["r²SCAN single point, 2 runs (18 atoms): 31 s (24 k-points) and 48 s (80 k-points) on 4 vCPUs (AMD EPYC).", "r²SCAN single point with band energies, 2 runs (18 atoms, 80 k-points): 21 s (bands at 11 k-points) and 47 s (bands at 86 k-points) on 16 vCPUs (AMD EPYC).", "r²SCAN+SOC single point with band energies (18 atoms, 40 k-points, with a search for the band edges over many further k-points): 2.6 min on 16 vCPUs (AMD EPYC).", "Together these used 66 vCPU-minutes."]}}